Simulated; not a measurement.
{"material": "TiH₂ on c-BN(001)", "family": "contacts to nitride semiconductors", "design": {"semiconductor": "c-BN", "face": "(001)", "contact": "TiH2"}, "name": "TiH₂ on c-BN(001)", "semiconductor": "c-BN", "semiconductor_face": "(001)", "contact": "TiH2", "contact_structure": "relaxed from COD 2310984", "contact_space_group": "I4/mmm", "spin": "none, so any magnetic order is left out", "terminating_element": null, "segregated_element": null, "method": "Periodic cells of alternating semiconductor and contact, each with two interfaces and its own orientation of the contact, which takes the strain. The learned potential PET-MAD chose each cell's endings and arrangement. Our DFT code then relaxed all but the semiconductor's middle in r²SCAN (PAW, 480 eV). A barrier joins r²SCAN's Fermi level to the bulk's HSE06 band edges through the electrostatic potential in that middle, with spin–orbit coupling in the valence edge. It and the interface energy are means of the cell's two interfaces. The interface energy is against the bulk semiconductor and the strained contact, whose strain energy is the learned potential's, at the chemical potentials given, which are in the middle of any range that is left free, and against the pure element for any added atoms. That with no reservoir has each cell at the potentials that favour it least, of those that the two crystals allow. A relaxation has settled once its forces are under 0.12 eV/Å and the next step promises under 0.03 eV, or once they are under 0.35 eV/Å and two steps have gained under 0.03 eV.", "check_against_measurements": {"summary": "This method failed its comparison with measurements on such contacts. Against published electron barriers of 13 contacts on GaN and AlN, it was 1.16 eV off (root mean square), though studies of n-type and p-type layers differ by more than that among themselves. Within one study, the difference between two contacts was 1.00 eV off, which is worse than the 0.42 eV of predicting none. AlGaN₂, BN, most compounds and interface energies are unchecked. That comparison came before the search was made to favour stoichiometric faces, and a rerun of most of its cases was still worse than predicting none. The calculated gaps of GaN and AlN are 3.15 and 5.61 eV, against a measured 3.43 (Liu et al., MRS Proceedings) and 6.02 (Physical Review B 82, 075208, 2010). So these values are this method's, and aren't known to be a real contact's.", "properties": {}}, "notes": ["every interface is clean and at 0 K; the search lets the outer 3 to 4 Å of each crystal mix, which for a reactive metal can take up most or all of the contact, as that may be only 11 Å thick", "the search is short and can miss the lowest arrangement, and the barriers have no image lowering or band bending", "the k-mesh is shifted to leave out the zone's centre, so states at a band's very edge aren't sampled; a negative barrier means that the Fermi level lies in the band, and its size is rough", "VASP supplied the band edges' small steps from the k-mesh to the true extrema, and the spin–orbit shift", "in choosing the cells, any more or less N than a stoichiometric face has was priced at whichever end of the semiconductor's range of chemical potentials favours it least"], "caution": "Some of these results are doubtful; see the notes after them.", "electron_barrier_eV": 2.8, "hole_barrier_eV": 2.98, "hse06_band_gap_eV": 5.78, "interface_energy_J_per_m2": 2.72, "interface_energy_with_no_reservoir_J_per_m2": 3.76, "values_are": "means over the cells", "cells_without_a_result": 0, "barrier_standard_error_eV": 0.31, "barrier_standard_error_is": "from these cells' scatter", "chemical_potentials_against_the_elements_eV": {"B": -1.32, "N": -1.32, "Ti": -0.82, "H": -0.41}, "cells": [{"contact_face": "(101)", "contact_strains_percent": [-2.8, -4.0], "area_angstrom2": 39.2, "formula": "H51B54N57Ti30", "electron_barrier_eV": 2.19, "hole_barrier_eV": 3.59, "interface_energy_J_per_m2": 2.05, "rough_electron_barriers_at_the_semiconductors_upper_and_lower_faces_from_the_field_in_its_middle_eV": [1.96, 2.42], "k_mesh": [6, 4, 1], "largest_force_eV_per_angstrom": 0.224, "relaxation_settled": true, "thickest_mixed_layer_angstrom": 0.4, "contact_atoms": 81, "contact_atoms_over_3.6_angstrom_from_the_semiconductors": 54, "structure_from_the_learned_potential": {"lattice_angstrom": [[-5.11, 0.0, 0.0], [-2.555, -7.665, 0.0], [-1.943, -0.068, 32.252]], "species": ["Ti", "Ti", "Ti", "Ti", "Ti", "H", "H", "H", "H", "H", "H", "H", "H", "H", "H", "Ti", "Ti", "Ti", "Ti", "Ti", "N", "N", "N", "N", "H", "B", "B", "B", "B", "B", "B", "N", "N", "N", "N", "N", "N", "B", "B", "B", "B", "B", "B", "N", "N", "N", "N", "N", "N", "B", "B", "B", "B", "B", "B", "N", "N", "N", "N", "N", "N", "B", "B", "B", "B", "B", "B", "N", "N", "N", "N", "N", "N", "B", "B", "B", "B", "B", "B", "N", "N", "N", "N", "N", "N", "B", "B", "B", "B", "B", "B", "N", "N", "N", "N", "N", "N", "B", "B", "B", "B", "B", "B", "N", "N", "N", "N", "N", "N", "B", "B", "B", "B", "B", "B", "N", "N", "N", "N", "N", "N", "B", "B", "B", "B", "B", "B", "N", "N", "N", "N", "N", "Ti", "Ti", "Ti", "Ti", "Ti", "H", "H", "H", "H", "H", "H", "H", "H", "H", "H", "Ti", "Ti", "Ti", "Ti", "Ti", "H", "H", "H", "H", "H", "H", "H", "H", "H", "H", "Ti", "Ti", "Ti", "Ti", "Ti", "H", "H", "H", "H", "H", "H", "H", "H", "H", "H", "Ti", "Ti", "Ti", "Ti", "Ti", "H", "H", "H", "H", "H", "H", "H", "H", "H", "H"], "cartesian_positions_angstrom": [[-2.026, -2.554, -12.17], [-4.548, -4.126, -12.129], [-4.548, -0.987, -12.126], [-4.543, -7.166, -12.077], [-1.99, -5.623, -12.064], [-5.382, -2.557, -11.565], [-2.825, -4.083, -11.392], [-2.828, -1.032, -11.38], [-5.372, -5.644, -11.35], [-2.823, -7.15, -11.339], [-1.993, -2.546, -10.353], [-4.547, -4.159, -10.214], [-4.552, -0.944, -10.2], [-4.56, -7.196, -10.147], [-2.004, -5.603, -10.116], [-5.342, -2.556, -9.713], [-2.824, -4.003, -9.436], [-5.394, -5.719, -9.397], [-2.822, -1.092, -9.395], [-2.878, -7.059, -9.362], [-3.862, -2.557, -8.194], [-1.387, -2.571, -8.139], [-6.343, -7.463, -8.119], [-3.76, -5.305, -8.117], [-6.111, -5.026, -7.882], [-5.144, -2.556, -7.286], [-2.606, -2.554, -7.266], [-7.53, -7.633, -7.166], [-4.994, -5.14, -7.152], [-5.236, -7.633, -7.15], [-2.771, -5.153, -7.07], [-5.121, -1.272, -6.357], [-5.098, -3.837, -6.335], [-2.579, -1.271, -6.323], [-2.568, -3.853, -6.32], [-5.075, -6.397, -6.269], [-2.524, -6.39, -6.266], [-1.286, -1.268, -5.434], [-6.384, -3.835, -5.418], [-3.846, -1.277, -5.408], [-3.845, -3.824, -5.393], [-6.368, -6.377, -5.358], [-3.826, -6.4, -5.357], [-1.289, -2.55, -4.531], [-3.845, -2.553, -4.516], [-3.842, -0.003, -4.502], [-6.386, -5.099, -4.502], [-1.277, -0.01, -4.503], [-3.83, -5.106, -4.499], [-5.11, -5.103, -3.596], [-5.123, -2.553, -3.607], [-2.552, -5.102, -3.593], [-2.562, -2.551, -3.609], [-2.56, -0.01, -3.599], [-0.003, -0.007, -3.594], [-5.11, -3.832, -2.71], [-5.11, -1.278, -2.71], [-2.555, -3.832, -2.71], [-2.555, -1.278, -2.71], [-5.11, -6.387, -2.71], [-2.555, -6.387, -2.71], [-3.832, -6.387, -1.807], [-3.832, -3.832, -1.807], [-6.387, -6.387, -1.807], [-1.278, -3.832, -1.807], [-1.278, -1.278, -1.807], [-3.832, -1.278, -1.807], [-3.832, -5.11, -0.903], [-3.832, -2.555, -0.903], [-6.387, -5.11, -0.903], [-1.278, -2.555, -0.903], [-1.278, 0.0, -0.903], [-3.832, 0.0, -0.903], [0.0, 0.0, 0.0], [-2.555, -5.11, 0.0], [-2.555, 0.0, 0.0], [-5.11, -5.11, 0.0], [-5.11, -2.555, 0.0], [-2.555, -2.555, 0.0], [-2.555, -6.387, 0.903], [-2.555, -3.832, 0.903], [-5.11, -6.387, 0.903], [-5.11, -3.832, 0.903], [-5.11, -1.278, 0.903], [-2.555, -1.278, 0.903], [-3.832, -1.278, 1.807], [-6.387, -6.387, 1.807], [-1.278, -1.278, 1.807], [-3.832, -6.387, 1.807], [-3.832, -3.832, 1.807], [-1.278, -3.832, 1.807], [-3.832, 0.0, 2.71], [-6.387, -5.11, 2.71], [-1.278, 0.0, 2.71], [-3.832, -5.11, 2.71], [-3.832, -2.555, 2.71], [-1.278, -2.555, 2.71], [-2.555, -2.55, 3.596], [-2.555, 0.001, 3.603], [-5.108, -2.561, 3.592], [0.001, 0.003, 3.597], [-2.556, -5.105, 3.607], [-5.108, -5.101, 3.615], [-5.106, -1.286, 4.482], [-2.558, -1.28, 4.512], [-2.561, -6.38, 4.519], [-5.11, -6.386, 4.528], [-5.112, -3.825, 4.532], [-2.556, -3.825, 4.521], [-1.257, -1.298, 5.364], [-3.851, -1.292, 5.374], [-6.391, -6.395, 5.405], [-3.835, -6.405, 5.408], [-3.82, -3.803, 5.41], [-1.29, -3.791, 5.415], [-1.266, -0.027, 6.3], [-6.42, -7.663, 6.309], [-3.841, -2.536, 6.333], [-1.264, -2.518, 6.332], [-6.386, -5.091, 6.354], [-3.825, -5.122, 6.363], [-5.12, -0.272, 7.083], [-5.102, -4.903, 7.164], [-2.542, -5.22, 7.171], [-2.567, -0.241, 7.193], [-2.556, -2.192, 7.217], [-5.105, -2.543, 7.254], [-5.073, -1.227, 8.18], [-5.04, -3.934, 8.22], [-5.044, -7.06, 8.418], [-2.498, -5.727, 8.46], [-2.484, -2.782, 8.567], [-3.262, -1.089, 9.337], [-3.346, -7.227, 9.566], [-5.895, -5.7, 9.582], [-3.357, -4.155, 9.6], [-5.901, -2.631, 9.624], [-6.697, -7.264, 10.287], [-1.616, -1.091, 10.291], [-4.148, -2.562, 10.312], [-4.166, -5.724, 10.343], [-1.607, -4.165, 10.361], [-3.319, -1.09, 11.441], [-3.323, -7.225, 11.489], [-5.874, -5.695, 11.516], [-5.882, -2.629, 11.522], [-3.319, -4.156, 11.531], [-6.697, -7.236, 12.18], [-1.606, -1.089, 12.178], [-4.14, -2.609, 12.191], [-4.142, -5.697, 12.224], [-1.587, -4.162, 12.237], [-4.971, -7.229, 12.92], [-2.404, -5.708, 12.931], [-4.953, -4.152, 12.929], [-2.412, -2.622, 12.921], [-4.981, -1.09, 12.907], [-1.559, -1.095, 14.118], [-6.66, -7.23, 14.121], [-4.098, -5.694, 14.146], [-1.546, -4.163, 14.153], [-4.11, -2.627, 14.125], [-2.378, -2.626, 14.838], [-4.936, -1.093, 14.832], [-4.928, -7.226, 14.843], [-2.365, -5.699, 14.856], [-4.922, -4.159, 14.852], [-3.202, -1.095, 15.556], [-3.194, -7.23, 15.573], [-5.74, -5.696, 15.578], [-3.188, -4.164, 15.568], [-5.754, -2.628, 15.557], [-2.346, -2.63, 16.765], [-4.895, -1.094, 16.765], [-4.879, -7.226, 16.778], [-2.32, -5.697, 16.785], [-4.889, -4.162, 16.778], [-3.156, -4.167, 17.495], [-5.725, -2.626, 17.481], [-3.16, -1.089, 17.485], [-3.147, -7.223, 17.509], [-5.697, -5.697, 17.513], [-3.988, -2.629, 18.168], [-1.426, -1.093, 18.202], [-6.522, -7.23, 18.233], [-3.964, -5.695, 18.244], [-6.531, -4.166, 18.204], [-3.123, -4.174, 19.414], [-5.707, -2.625, 19.4], [-3.119, -1.085, 19.405], [-3.098, -7.2, 19.438], [-5.651, -5.719, 19.44]]}, "structure_relaxed_in_r2scan": {"lattice_angstrom": [[-5.11, 0.0, 0.0], [-2.555, -7.665, 0.0], [-1.961, -0.041, 32.358]], "species": ["Ti", "Ti", "Ti", "Ti", "Ti", "H", "H", "H", "H", "H", "H", "H", "H", "H", "H", "Ti", "Ti", "Ti", "Ti", "Ti", "N", "N", "N", "N", "H", "B", "B", "B", "B", "B", "B", "N", "N", "N", "N", "N", "N", "B", "B", "B", "B", "B", "B", "N", "N", "N", "N", "N", "N", "B", "B", "B", "B", "B", "B", "N", "N", "N", "N", "N", "N", "B", "B", "B", "B", "B", "B", "N", "N", "N", "N", "N", "N", "B", "B", "B", "B", "B", "B", "N", "N", "N", "N", "N", "N", "B", "B", "B", "B", "B", "B", "N", "N", "N", "N", "N", "N", "B", "B", "B", "B", "B", "B", "N", "N", "N", "N", "N", "N", "B", "B", "B", "B", "B", "B", "N", "N", "N", "N", "N", "N", "B", "B", "B", "B", "B", "B", "N", "N", "N", "N", "N", "Ti", "Ti", "Ti", "Ti", "Ti", "H", "H", "H", "H", "H", "H", "H", "H", "H", "H", "Ti", "Ti", "Ti", "Ti", "Ti", "H", "H", "H", "H", "H", "H", "H", "H", "H", "H", "Ti", "Ti", "Ti", "Ti", "Ti", "H", "H", "H", "H", "H", "H", "H", "H", "H", "H", "Ti", "Ti", "Ti", "Ti", "Ti", "H", "H", "H", "H", "H", "H", "H", "H", "H", "H"], "cartesian_positions_angstrom": [[-2.114, -2.559, -12.19], [-4.627, -4.124, -12.179], [-4.636, -0.993, -12.183], [-4.629, -7.165, -12.145], [-2.071, -5.628, -12.122], [-5.466, -2.562, -11.549], [-2.914, -4.1, -11.422], [-2.919, -1.014, -11.421], [-5.464, -5.642, -11.395], [-2.923, -7.153, -11.395], [-2.064, -2.544, -10.328], [-4.651, -4.173, -10.241], [-4.667, -0.96, -10.239], [-4.654, -7.177, -10.187], [-2.109, -5.611, -10.157], [-5.405, -2.579, -9.683], [-2.92, -4.018, -9.498], [-5.494, -5.72, -9.395], [-2.927, -1.051, -9.483], [-2.979, -7.07, -9.361], [-3.848, -2.553, -8.216], [-1.344, -2.579, -8.112], [-6.384, -7.464, -8.14], [-3.806, -5.312, -8.131], [-6.158, -5.045, -7.833], [-5.13, -2.552, -7.291], [-2.596, -2.554, -7.297], [-7.591, -7.637, -7.194], [-5.013, -5.135, -7.175], [-5.2, -7.618, -7.204], [-2.756, -5.164, -7.124], [-5.112, -1.269, -6.35], [-5.098, -3.837, -6.334], [-2.577, -1.26, -6.349], [-2.58, -3.858, -6.339], [-5.092, -6.388, -6.281], [-2.537, -6.391, -6.276], [-1.29, -1.275, -5.455], [-6.393, -3.842, -5.444], [-3.84, -1.278, -5.433], [-3.844, -3.827, -5.412], [-6.379, -6.379, -5.383], [-3.833, -6.403, -5.378], [-1.286, -2.558, -4.54], [-3.84, -2.554, -4.519], [-3.839, -0.004, -4.511], [-6.386, -5.102, -4.506], [-1.279, -0.013, -4.51], [-3.836, -5.109, -4.504], [-5.111, -5.106, -3.606], [-5.12, -2.554, -3.622], [-2.558, -5.106, -3.608], [-2.559, -2.553, -3.623], [-2.56, -0.006, -3.612], [-0.004, -0.005, -3.61], [-5.11, -3.832, -2.71], [-5.11, -1.278, -2.71], [-2.555, -3.832, -2.71], [-2.555, -1.278, -2.71], [-5.11, -6.387, -2.71], [-2.555, -6.387, -2.71], [-3.832, -6.387, -1.807], [-3.832, -3.832, -1.807], [-6.387, -6.387, -1.807], [-1.278, -3.832, -1.807], [-1.278, -1.278, -1.807], [-3.832, -1.278, -1.807], [-3.832, -5.11, -0.903], [-3.832, -2.555, -0.903], [-6.387, -5.11, -0.903], [-1.278, -2.555, -0.903], [-1.278, 0.0, -0.903], [-3.832, 0.0, -0.903], [0.0, 0.0, 0.0], [-2.555, -5.11, 0.0], [-2.555, 0.0, 0.0], [-5.11, -5.11, 0.0], [-5.11, -2.555, 0.0], [-2.555, -2.555, 0.0], [-2.555, -6.387, 0.903], [-2.555, -3.832, 0.903], [-5.11, -6.387, 0.903], [-5.11, -3.832, 0.903], [-5.11, -1.278, 0.903], [-2.555, -1.278, 0.903], [-3.832, -1.278, 1.807], [-6.387, -6.387, 1.807], [-1.278, -1.278, 1.807], [-3.832, -6.387, 1.807], [-3.832, -3.832, 1.807], [-1.278, -3.832, 1.807], [-3.832, 0.0, 2.71], [-6.387, -5.11, 2.71], [-1.278, 0.0, 2.71], [-3.832, -5.11, 2.71], [-3.832, -2.555, 2.71], [-1.278, -2.555, 2.71], [-2.556, -2.558, 3.611], [-2.555, 0.002, 3.611], [-5.108, -2.556, 3.606], [0.001, 0.002, 3.605], [-2.556, -5.112, 3.617], [-5.11, -5.106, 3.62], [-5.106, -1.281, 4.488], [-2.552, -1.281, 4.503], [-2.552, -6.384, 4.524], [-5.108, -6.386, 4.526], [-5.105, -3.827, 4.533], [-2.547, -3.832, 4.529], [-1.257, -1.298, 5.384], [-3.844, -1.295, 5.389], [-6.383, -6.398, 5.424], [-3.834, -6.404, 5.424], [-3.815, -3.804, 5.438], [-1.282, -3.801, 5.442], [-1.266, -0.029, 6.292], [-6.41, -7.668, 6.304], [-3.834, -2.535, 6.336], [-1.262, -2.521, 6.335], [-6.388, -5.1, 6.349], [-3.836, -5.126, 6.358], [-5.118, -0.241, 7.097], [-5.11, -4.97, 7.215], [-2.553, -5.223, 7.169], [-2.558, -0.222, 7.194], [-2.549, -2.19, 7.221], [-5.094, -2.556, 7.274], [-5.058, -1.208, 8.171], [-5.039, -3.918, 8.205], [-5.052, -6.994, 8.371], [-2.493, -5.694, 8.462], [-2.492, -2.768, 8.546], [-3.262, -1.068, 9.359], [-3.366, -7.191, 9.562], [-5.916, -5.688, 9.59], [-3.368, -4.12, 9.6], [-5.92, -2.594, 9.617], [-6.716, -7.235, 10.274], [-1.614, -1.06, 10.28], [-4.15, -2.532, 10.292], [-4.179, -5.692, 10.305], [-1.621, -4.129, 10.331], [-3.316, -1.059, 11.49], [-3.321, -7.202, 11.479], [-5.866, -5.664, 11.516], [-5.869, -2.584, 11.515], [-3.313, -4.131, 11.518], [-6.7, -7.202, 12.19], [-1.599, -1.054, 12.194], [-4.134, -2.587, 12.197], [-4.133, -5.667, 12.224], [-1.574, -4.127, 12.227], [-4.975, -7.195, 12.928], [-2.405, -5.664, 12.941], [-4.957, -4.129, 12.945], [-2.41, -2.594, 12.93], [-4.973, -1.062, 12.924], [-1.578, -1.062, 14.144], [-6.685, -7.194, 14.146], [-4.124, -5.664, 14.156], [-1.568, -4.128, 14.16], [-4.129, -2.598, 14.15], [-2.398, -2.596, 14.863], [-4.958, -1.063, 14.86], [-4.955, -7.195, 14.865], [-2.396, -5.667, 14.873], [-4.949, -4.131, 14.877], [-3.227, -1.064, 15.581], [-3.225, -7.2, 15.589], [-5.778, -5.665, 15.595], [-3.22, -4.132, 15.591], [-5.779, -2.597, 15.582], [-2.394, -2.599, 16.805], [-4.947, -1.063, 16.804], [-4.942, -7.198, 16.811], [-2.385, -5.666, 16.816], [-4.945, -4.135, 16.813], [-3.216, -4.137, 17.529], [-5.772, -2.6, 17.521], [-3.217, -1.065, 17.524], [-3.212, -7.196, 17.537], [-5.764, -5.669, 17.54], [-4.047, -2.602, 18.234], [-1.489, -1.067, 18.24], [-6.596, -7.199, 18.258], [-4.039, -5.668, 18.267], [-6.597, -4.135, 18.245], [-3.218, -4.14, 19.471], [-5.789, -2.601, 19.449], [-3.22, -1.068, 19.461], [-3.206, -7.185, 19.483], [-5.754, -5.683, 19.486]]}}, {"contact_face": "(001)", "contact_strains_percent": [1.1, 1.1], "area_angstrom2": 52.2, "formula": "H61B74N75Ti35", "electron_barrier_eV": 3.21, "hole_barrier_eV": 2.57, "interface_energy_J_per_m2": 3.28, "k_mesh": [4, 4, 1], "largest_force_eV_per_angstrom": 0.226, "relaxation_settled": true, "thickest_mixed_layer_angstrom": 0.6, "contact_atoms": 96, "contact_atoms_over_3.6_angstrom_from_the_semiconductors": 60, "structure_from_the_learned_potential": {"lattice_angstrom": [[5.11, 5.11, 0.0], [-5.11, 5.11, 0.0], [-2.867, -0.453, 31.575]], "species": ["H", "H", "H", "H", "H", "H", "H", "H", "H", "H", "Ti", "Ti", "Ti", "Ti", "Ti", "H", "H", "H", "H", "H", "H", "H", "H", "H", "H", "Ti", "Ti", "Ti", "Ti", "Ti", "N", "B", "N", "N", "N", "N", "B", "B", "B", "B", "B", "B", "B", "B", "N", "N", "N", "N", "N", "N", "N", "N", "B", "B", "B", "B", "B", "B", "B", "B", "N", "N", "N", "N", "N", "N", "N", "N", "B", "B", "B", "B", "B", "B", "B", "B", "N", "N", "N", "N", "N", "N", "N", "N", "B", "B", "B", "B", "B", "B", "B", "B", "N", "N", "N", "N", "N", "N", "N", "N", "B", "B", "B", "B", "B", "B", "B", "B", "N", "N", "N", "N", "N", "N", "N", "N", "B", "B", "B", "B", "B", "B", "B", "B", "N", "N", "N", "N", "N", "N", "N", "N", "B", "B", "B", "B", "B", "B", "B", "B", "N", "N", "N", "N", "N", "N", "N", "N", "B", "B", "B", "B", "B", "B", "B", "B", "N", "N", "N", "N", "N", "N", "N", "N", "B", "B", "B", "B", "B", "B", "B", "B", "H", "N", "N", "N", "N", "N", "N", "B", "Ti", "Ti", "Ti", "Ti", "Ti", "H", "H", "H", "H", "H", "H", "H", "H", "H", "H", "Ti", "Ti", "Ti", "Ti", "Ti", "H", "H", "H", "H", "H", "H", "H", "H", "H", "H", "Ti", "Ti", "Ti", "Ti", "Ti", "H", "H", "H", "H", "H", "H", "H", "H", "H", "H", "Ti", "Ti", "Ti", "Ti", "Ti", "H", "H", "H", "H", "H", "H", "H", "H", "H", "H", "Ti", "Ti", "Ti", "Ti", "Ti"], "cartesian_positions_angstrom": [[-0.314, 8.865, -12.685], [-1.398, 5.746, -12.68], [0.738, 6.782, -12.659], [2.638, 2.717, -12.638], [-3.413, 4.752, -12.636], [3.744, 5.761, -12.61], [-2.384, 2.688, -12.6], [-0.332, 3.718, -12.591], [0.675, 1.707, -12.577], [1.689, 4.723, -12.573], [-0.86, 7.315, -11.748], [-1.871, 4.233, -11.595], [-4.949, 5.261, -11.583], [2.237, 6.261, -11.53], [1.122, 3.227, -11.416], [-2.377, 7.695, -10.666], [-1.495, 5.86, -10.644], [0.734, 6.945, -10.638], [-0.209, 8.816, -10.598], [-3.378, 4.774, -10.564], [1.675, 4.797, -10.472], [3.726, 5.649, -10.468], [0.536, 1.604, -10.424], [-2.311, 2.685, -10.418], [-0.414, 3.806, -10.4], [3.419, 3.903, -9.497], [-0.009, 5.636, -9.488], [-2.968, 6.282, -9.469], [1.353, 8.441, -9.371], [-1.016, 2.033, -9.166], [-0.214, 7.631, -8.543], [1.182, 3.136, -8.32], [-1.291, 5.123, -8.122], [-3.821, 5.05, -8.111], [3.837, 5.229, -8.107], [1.249, 4.794, -8.083], [0.0, 0.017, -7.268], [-2.542, 5.083, -7.259], [2.556, 5.108, -7.25], [-2.241, 2.548, -7.22], [-0.034, 5.055, -7.194], [-0.019, 7.654, -7.147], [2.32, 2.588, -7.121], [-0.176, 2.58, -7.115], [-0.008, 8.921, -6.338], [-2.562, 6.416, -6.344], [2.55, 6.389, -6.347], [0.018, 6.393, -6.334], [-2.524, 3.813, -6.322], [2.574, 3.823, -6.296], [0.006, 1.263, -6.295], [-0.042, 3.843, -6.229], [-3.821, 3.815, -5.424], [1.295, 6.404, -5.414], [-1.284, 6.399, -5.403], [3.832, 6.372, -5.4], [-1.277, 8.934, -5.39], [1.261, 1.282, -5.401], [1.266, 3.838, -5.375], [-1.292, 3.842, -5.361], [-3.824, 5.103, -4.525], [1.285, 5.117, -4.513], [1.286, 7.666, -4.516], [3.834, 5.101, -4.511], [-1.287, 5.125, -4.502], [-1.271, 7.666, -4.511], [1.276, 2.56, -4.507], [-1.291, 2.549, -4.5], [5.113, 5.109, -3.604], [-0.006, 2.556, -3.594], [-2.556, 2.555, -3.597], [-2.554, 5.11, -3.599], [2.556, 2.555, -3.603], [2.559, 5.111, -3.598], [-0.001, 5.112, -3.595], [0.007, 7.664, -3.605], [0.0, 1.278, -2.71], [0.0, 3.832, -2.71], [-2.555, 3.832, -2.71], [-2.555, 6.387, -2.71], [2.555, 3.832, -2.71], [2.555, 6.387, -2.71], [0.0, 6.387, -2.71], [0.0, 8.942, -2.71], [-3.832, 3.832, -1.807], [1.278, 1.278, -1.807], [3.832, 6.387, -1.807], [-1.278, 3.832, -1.807], [-1.278, 6.387, -1.807], [3.832, 3.832, -1.807], [1.278, 3.832, -1.807], [1.278, 6.387, -1.807], [-3.832, 5.11, -0.903], [1.278, 2.555, -0.903], [-1.278, 2.555, -0.903], [-1.278, 5.11, -0.903], [-1.278, 7.665, -0.903], [3.832, 5.11, -0.903], [1.278, 5.11, -0.903], [1.278, 7.665, -0.903], [-2.555, 2.555, 0.0], [-2.555, 5.11, 0.0], [5.11, 5.11, 0.0], [0.0, 2.555, 0.0], [0.0, 5.11, 0.0], [0.0, 7.665, 0.0], [2.555, 2.555, 0.0], [2.555, 5.11, 0.0], [-2.555, 3.832, 0.903], [-2.555, 6.387, 0.903], [0.0, 1.278, 0.903], [0.0, 3.832, 0.903], [0.0, 6.387, 0.903], [0.0, 8.942, 0.903], [2.555, 3.832, 0.903], [2.555, 6.387, 0.903], [3.832, 6.387, 1.807], [-1.278, 3.832, 1.807], [-3.832, 3.832, 1.807], [1.278, 1.278, 1.807], [1.278, 3.832, 1.807], [1.278, 6.387, 1.807], [-1.278, 6.387, 1.807], [3.832, 3.832, 1.807], [-1.278, 2.555, 2.71], [-1.278, 5.11, 2.71], [-3.832, 5.11, 2.71], [1.278, 2.555, 2.71], [1.278, 5.11, 2.71], [1.278, 7.665, 2.71], [-1.278, 7.665, 2.71], [3.832, 5.11, 2.71], [5.112, 5.107, 3.604], [-0.001, 2.554, 3.604], [2.558, 7.666, 3.61], [-2.554, 5.105, 3.606], [2.556, 2.555, 3.602], [2.555, 5.115, 3.607], [0.001, 5.114, 3.6], [-0.0, 7.666, 3.605], [0.005, 3.846, 4.497], [0.006, 8.937, 4.512], [-2.557, 6.38, 4.505], [2.551, 3.846, 4.508], [0.0, 1.266, 4.513], [-2.546, 3.826, 4.519], [-0.0, 6.389, 4.51], [2.565, 6.388, 4.53], [-3.836, 6.362, 5.38], [1.268, 3.871, 5.382], [1.286, 8.921, 5.405], [-1.287, 6.385, 5.392], [3.831, 3.833, 5.404], [-1.255, 3.834, 5.397], [1.282, 6.405, 5.413], [3.851, 6.351, 5.429], [1.273, 2.579, 6.231], [-1.307, 7.661, 6.281], [-3.834, 5.066, 6.307], [1.298, 7.665, 6.31], [-1.215, 2.547, 6.334], [-1.288, 5.112, 6.319], [1.261, 5.144, 6.326], [3.837, 5.072, 6.356], [0.084, 2.517, 7.143], [2.494, 2.582, 7.16], [-0.027, 5.275, 7.19], [-0.03, 7.665, 7.2], [-2.574, 5.066, 7.212], [-2.46, 2.546, 7.253], [0.026, 10.111, 7.262], [2.524, 5.093, 7.296], [-0.054, 3.961, 7.728], [-2.828, 6.392, 8.061], [2.365, 3.78, 8.132], [-0.061, 6.441, 8.134], [2.685, 6.374, 8.14], [-2.491, 3.8, 8.142], [-0.07, 8.844, 8.2], [0.728, 1.38, 8.3], [1.376, 7.417, 9.241], [-1.503, 7.731, 9.26], [0.586, 3.552, 9.395], [4.224, 5.716, 9.438], [-2.819, 4.995, 9.655], [-1.109, 4.313, 10.424], [0.916, 5.253, 10.425], [-0.22, 2.192, 10.515], [3.893, 4.201, 10.551], [-0.077, 7.407, 10.557], [2.005, 3.172, 10.563], [2.822, 6.431, 10.569], [-2.102, 6.417, 10.617], [-4.381, 5.317, 10.645], [-3.219, 3.442, 10.667], [2.372, 4.816, 11.606], [-1.676, 2.776, 11.605], [-0.612, 5.791, 11.605], [1.372, 1.76, 11.672], [0.328, 8.914, 11.71], [2.907, 6.353, 12.655], [-1.159, 4.297, 12.659], [-2.16, 6.342, 12.664], [0.885, 5.311, 12.671], [1.912, 3.285, 12.677], [-0.172, 2.245, 12.678], [-0.156, 7.335, 12.678], [3.89, 4.304, 12.69], [-3.214, 3.27, 12.687], [-4.251, 5.333, 12.719], [1.382, 6.852, 13.714], [0.362, 3.778, 13.716], [-0.681, 0.722, 13.73], [-1.679, 7.865, 13.722], [-2.698, 4.813, 13.718], [2.904, 6.34, 14.767], [1.895, 3.27, 14.763], [-4.241, 5.316, 14.765], [-0.145, 7.355, 14.767], [-1.166, 4.292, 14.762], [0.875, 5.311, 14.76], [-0.149, 2.25, 14.769], [3.937, 4.292, 14.769], [-2.187, 6.335, 14.769], [-3.216, 3.276, 14.763], [0.364, 8.895, 15.81], [-0.654, 5.826, 15.812], [-1.688, 2.764, 15.809], [2.401, 4.804, 15.81], [1.385, 1.737, 15.814], [-3.218, 3.265, 16.867], [0.877, 5.317, 16.867], [-0.155, 2.253, 16.849], [3.941, 4.298, 16.846], [-2.187, 6.328, 16.855], [-0.124, 7.35, 16.858], [-1.172, 4.291, 16.859], [2.9, 6.345, 16.854], [1.897, 3.272, 16.855], [-4.239, 5.312, 16.86], [-0.688, 0.728, 17.89], [-1.655, 7.872, 17.884], [-2.696, 4.792, 17.913], [1.393, 6.848, 17.934], [0.346, 3.784, 17.908]]}, "structure_relaxed_in_r2scan": {"lattice_angstrom": [[5.11, 5.11, 0.0], [-5.11, 5.11, 0.0], [-2.782, -0.303, 31.509]], "species": ["H", "H", "H", "H", "H", "H", "H", "H", "H", "H", "Ti", "Ti", "Ti", "Ti", "Ti", "H", "H", "H", "H", "H", "H", "H", "H", "H", "H", "Ti", "Ti", "Ti", "Ti", "Ti", "N", "B", "N", "N", "N", "N", "B", "B", "B", "B", "B", "B", "B", "B", "N", "N", "N", "N", "N", "N", "N", "N", "B", "B", "B", "B", "B", "B", "B", "B", "N", "N", "N", "N", "N", "N", "N", "N", "B", "B", "B", "B", "B", "B", "B", "B", "N", "N", "N", "N", "N", "N", "N", "N", "B", "B", "B", "B", "B", "B", "B", "B", "N", "N", "N", "N", "N", "N", "N", "N", "B", "B", "B", "B", "B", "B", "B", "B", "N", "N", "N", "N", "N", "N", "N", "N", "B", "B", "B", "B", "B", "B", "B", "B", "N", "N", "N", "N", "N", "N", "N", "N", "B", "B", "B", "B", "B", "B", "B", "B", "N", "N", "N", "N", "N", "N", "N", "N", "B", "B", "B", "B", "B", "B", "B", "B", "N", "N", "N", "N", "N", "N", "N", "N", "B", "B", "B", "B", "B", "B", "B", "B", "H", "N", "N", "N", "N", "N", "N", "B", "Ti", "Ti", "Ti", "Ti", "Ti", "H", "H", "H", "H", "H", "H", "H", "H", "H", "H", "Ti", "Ti", "Ti", "Ti", "Ti", "H", "H", "H", "H", "H", "H", "H", "H", "H", "H", "Ti", "Ti", "Ti", "Ti", "Ti", "H", "H", "H", "H", "H", "H", "H", "H", "H", "H", "Ti", "Ti", "Ti", "Ti", "Ti", "H", "H", "H", "H", "H", "H", "H", "H", "H", "H", "Ti", "Ti", "Ti", "Ti", "Ti"], "cartesian_positions_angstrom": [[-0.322, 8.778, -12.69], [-1.4, 5.648, -12.681], [0.72, 6.708, -12.672], [2.641, 2.641, -12.645], [-3.417, 4.652, -12.652], [3.732, 5.689, -12.631], [-2.405, 2.596, -12.625], [-0.335, 3.619, -12.6], [0.659, 1.634, -12.602], [1.686, 4.636, -12.597], [-0.862, 7.225, -11.78], [-1.877, 4.113, -11.625], [-4.956, 5.188, -11.614], [2.207, 6.171, -11.564], [1.12, 3.144, -11.435], [-2.381, 7.633, -10.634], [-1.488, 5.753, -10.666], [0.722, 6.828, -10.621], [-0.227, 8.738, -10.652], [-3.386, 4.622, -10.57], [1.696, 4.687, -10.481], [3.728, 5.596, -10.503], [0.528, 1.538, -10.451], [-2.343, 2.586, -10.418], [-0.431, 3.688, -10.413], [3.463, 3.904, -9.518], [-0.018, 5.511, -9.477], [-2.993, 6.147, -9.571], [1.335, 8.334, -9.302], [-1.011, 1.933, -9.213], [-0.32, 7.64, -8.584], [1.217, 3.146, -8.35], [-1.285, 5.112, -8.133], [-3.807, 5.051, -8.133], [3.83, 5.226, -8.114], [1.258, 4.771, -8.079], [0.015, 0.011, -7.287], [-2.549, 5.082, -7.267], [2.562, 5.11, -7.253], [-2.529, 2.559, -7.246], [-0.024, 5.048, -7.199], [0.084, 7.664, -7.202], [2.292, 2.599, -7.13], [0.014, 2.585, -7.145], [-0.001, 8.936, -6.342], [-2.558, 6.422, -6.358], [2.534, 6.394, -6.343], [0.034, 6.382, -6.346], [-2.54, 3.818, -6.319], [2.569, 3.833, -6.298], [0.017, 1.288, -6.318], [-0.042, 3.829, -6.251], [-3.829, 3.828, -5.431], [1.286, 6.393, -5.417], [-1.273, 6.408, -5.439], [3.832, 6.381, -5.433], [-1.269, 8.933, -5.422], [1.271, 1.278, -5.41], [1.262, 3.845, -5.38], [-1.298, 3.826, -5.39], [-3.829, 5.111, -4.524], [1.276, 5.117, -4.502], [1.278, 7.666, -4.512], [3.834, 5.106, -4.52], [-1.287, 5.125, -4.518], [-1.271, 7.666, -4.518], [1.278, 2.558, -4.502], [-1.29, 2.544, -4.503], [5.111, 5.109, -3.618], [-0.007, 2.55, -3.61], [-2.559, 2.551, -3.609], [-2.558, 5.114, -3.615], [2.558, 2.553, -3.61], [2.557, 5.111, -3.612], [-0.008, 5.117, -3.61], [0.002, 7.664, -3.614], [0.0, 1.278, -2.71], [0.0, 3.832, -2.71], [-2.555, 3.832, -2.71], [-2.555, 6.387, -2.71], [2.555, 3.832, -2.71], [2.555, 6.387, -2.71], [0.0, 6.387, -2.71], [0.0, 8.942, -2.71], [-3.832, 3.832, -1.807], [1.278, 1.278, -1.807], [3.832, 6.387, -1.807], [-1.278, 3.832, -1.807], [-1.278, 6.387, -1.807], [3.832, 3.832, -1.807], [1.278, 3.832, -1.807], [1.278, 6.387, -1.807], [-3.832, 5.11, -0.903], [1.278, 2.555, -0.903], [-1.278, 2.555, -0.903], [-1.278, 5.11, -0.903], [-1.278, 7.665, -0.903], [3.832, 5.11, -0.903], [1.278, 5.11, -0.903], [1.278, 7.665, -0.903], [-2.555, 2.555, 0.0], [-2.555, 5.11, 0.0], [5.11, 5.11, 0.0], [0.0, 2.555, 0.0], [0.0, 5.11, 0.0], [0.0, 7.665, 0.0], [2.555, 2.555, 0.0], [2.555, 5.11, 0.0], [-2.555, 3.832, 0.903], [-2.555, 6.387, 0.903], [0.0, 1.278, 0.903], [0.0, 3.832, 0.903], [0.0, 6.387, 0.903], [0.0, 8.942, 0.903], [2.555, 3.832, 0.903], [2.555, 6.387, 0.903], [3.832, 6.387, 1.807], [-1.278, 3.832, 1.807], [-3.832, 3.832, 1.807], [1.278, 1.278, 1.807], [1.278, 3.832, 1.807], [1.278, 6.387, 1.807], [-1.278, 6.387, 1.807], [3.832, 3.832, 1.807], [-1.278, 2.555, 2.71], [-1.278, 5.11, 2.71], [-3.832, 5.11, 2.71], [1.278, 2.555, 2.71], [1.278, 5.11, 2.71], [1.278, 7.665, 2.71], [-1.278, 7.665, 2.71], [3.832, 5.11, 2.71], [5.108, 5.102, 3.611], [-0.004, 2.552, 3.612], [2.562, 7.663, 3.618], [-2.552, 5.104, 3.61], [2.552, 2.556, 3.61], [2.558, 5.115, 3.614], [-0.002, 5.12, 3.607], [-0.002, 7.664, 3.614], [-0.003, 3.848, 4.503], [-0.002, 8.936, 4.512], [-2.564, 6.378, 4.504], [2.548, 3.846, 4.507], [-0.006, 1.265, 4.516], [-2.548, 3.827, 4.521], [-0.004, 6.389, 4.515], [2.562, 6.389, 4.527], [-3.841, 6.362, 5.391], [1.263, 3.864, 5.399], [1.28, 8.924, 5.418], [-1.294, 6.398, 5.408], [3.824, 3.83, 5.418], [-1.259, 3.848, 5.421], [1.282, 6.4, 5.429], [3.841, 6.362, 5.44], [1.261, 2.568, 6.25], [-1.308, 7.664, 6.295], [-3.843, 5.077, 6.314], [1.297, 7.667, 6.311], [-1.215, 2.56, 6.351], [-1.291, 5.127, 6.335], [1.258, 5.135, 6.337], [3.841, 5.087, 6.354], [0.069, 2.466, 7.17], [2.49, 2.581, 7.167], [-0.024, 5.252, 7.234], [-0.027, 7.663, 7.214], [-2.583, 5.07, 7.222], [-2.469, 2.546, 7.253], [0.024, 10.106, 7.269], [2.528, 5.098, 7.3], [-0.073, 4.037, 7.808], [-2.794, 6.394, 8.073], [2.376, 3.792, 8.127], [-0.049, 6.461, 8.156], [2.672, 6.374, 8.138], [-2.522, 3.809, 8.146], [-0.075, 8.859, 8.184], [0.818, 1.413, 8.371], [1.401, 7.438, 9.227], [-1.488, 7.8, 9.267], [0.678, 3.677, 9.466], [4.261, 5.884, 9.431], [-2.684, 5.009, 9.67], [-1.005, 4.382, 10.428], [1.006, 5.376, 10.436], [-0.174, 2.293, 10.486], [3.95, 4.338, 10.515], [-0.032, 7.503, 10.53], [2.087, 3.261, 10.565], [2.886, 6.531, 10.58], [-2.035, 6.481, 10.613], [-4.298, 5.373, 10.583], [-3.136, 3.459, 10.645], [2.453, 4.889, 11.605], [-1.601, 2.827, 11.639], [-0.508, 5.888, 11.601], [1.447, 1.816, 11.646], [0.42, 9.006, 11.684], [2.974, 6.422, 12.667], [-1.069, 4.385, 12.65], [-2.082, 6.426, 12.65], [0.973, 5.401, 12.659], [2.003, 3.341, 12.664], [-0.085, 2.314, 12.663], [-0.064, 7.428, 12.657], [3.979, 4.374, 12.666], [-3.149, 3.346, 12.677], [-4.181, 5.409, 12.694], [1.461, 6.93, 13.733], [0.457, 3.845, 13.704], [-0.601, 0.786, 13.738], [-1.591, 7.934, 13.732], [-2.616, 4.892, 13.703], [2.986, 6.415, 14.745], [1.98, 3.345, 14.737], [-4.155, 5.39, 14.737], [-0.068, 7.423, 14.747], [-1.086, 4.361, 14.722], [0.955, 5.383, 14.735], [-0.068, 2.325, 14.736], [4.016, 4.363, 14.747], [-2.108, 6.406, 14.74], [-3.131, 3.358, 14.737], [0.448, 8.964, 15.769], [-0.576, 5.882, 15.768], [-1.603, 2.839, 15.764], [2.486, 4.882, 15.775], [1.464, 1.808, 15.771], [-3.132, 3.337, 16.807], [0.953, 5.386, 16.806], [-0.082, 2.323, 16.794], [4.022, 4.371, 16.787], [-2.107, 6.39, 16.788], [-0.056, 7.416, 16.789], [-1.095, 4.357, 16.807], [2.989, 6.426, 16.803], [1.972, 3.35, 16.786], [-4.158, 5.381, 16.795], [-0.599, 0.793, 17.807], [-1.588, 7.939, 17.772], [-2.623, 4.868, 17.832], [1.461, 6.92, 17.832], [0.435, 3.846, 17.819]]}}, {"contact_face": "(101)", "contact_strains_percent": [6.6, -2.8], "area_angstrom2": 26.1, "formula": "H33B36N37Ti18", "electron_barrier_eV": 3.0, "hole_barrier_eV": 2.79, "interface_energy_J_per_m2": 2.83, "rough_electron_barriers_at_the_semiconductors_upper_and_lower_faces_from_the_field_in_its_middle_eV": [2.1, 3.89], "k_mesh": [6, 6, 1], "largest_force_eV_per_angstrom": 0.308, "relaxation_settled": true, "thickest_mixed_layer_angstrom": 0.1, "contact_atoms": 51, "contact_atoms_over_3.6_angstrom_from_the_semiconductors": 32, "structure_from_the_learned_potential": {"lattice_angstrom": [[-5.11, 0.0, 0.0], [-2.555, -5.11, 0.0], [-1.809, -0.326, 31.654]], "species": ["Ti", "Ti", "Ti", "H", "H", "H", "H", "H", "H", "H", "Ti", "Ti", "Ti", "N", "N", "H", "H", "B", "B", "B", "B", "N", "N", "N", "N", "B", "B", "B", "B", "N", "N", "N", "N", "B", "B", "B", "B", "N", "N", "N", "N", "B", "B", "B", "B", "N", "N", "N", "N", "B", "B", "B", "B", "N", "N", "N", "N", "B", "B", "B", "B", "N", "N", "N", "N", "B", "B", "B", "B", "N", "N", "N", "N", "B", "B", "B", "B", "N", "N", "N", "N", "B", "B", "B", "B", "N", "N", "N", "Ti", "Ti", "Ti", "H", "H", "H", "H", "H", "H", "Ti", "Ti", "Ti", "H", "H", "H", "H", "H", "H", "Ti", "Ti", "Ti", "H", "H", "H", "H", "H", "H", "Ti", "Ti", "Ti", "H", "H", "H", "H", "H", "H"], "cartesian_positions_angstrom": [[-1.883, -0.107, -12.178], [-4.383, -1.836, -12.093], [-1.88, -3.517, -12.072], [-0.094, -0.143, -11.596], [-5.21, -3.508, -11.411], [-2.621, -1.78, -11.398], [-1.911, -0.024, -10.365], [-4.313, -1.911, -10.147], [-2.015, -3.529, -10.138], [-6.042, -1.928, -9.785], [-0.109, -0.198, -9.738], [-5.3, -3.674, -9.489], [-2.644, -1.48, -9.435], [-6.365, -5.106, -8.206], [-3.893, -5.106, -8.168], [-5.424, -2.5, -8.126], [-2.193, -2.645, -8.136], [-2.565, -5.103, -7.268], [-5.12, -5.109, -7.241], [-4.727, -2.569, -7.116], [-2.931, -2.546, -7.122], [-5.1, -1.262, -6.328], [-2.572, -3.843, -6.326], [-2.581, -1.268, -6.3], [-5.093, -3.847, -6.298], [-1.284, -1.289, -5.432], [-6.388, -3.81, -5.428], [-3.839, -1.24, -5.382], [-3.832, -3.861, -5.382], [-6.391, -2.548, -4.523], [-3.834, -2.553, -4.512], [-1.275, -0.011, -4.503], [-6.39, -5.09, -4.5], [-2.556, -5.108, -3.601], [-5.108, -5.111, -3.603], [-5.114, -2.555, -3.614], [-2.554, -2.554, -3.612], [-2.555, -3.832, -2.71], [-5.11, -3.832, -2.71], [-5.11, -1.278, -2.71], [-2.555, -1.278, -2.71], [-3.832, -1.278, -1.807], [-1.278, -1.278, -1.807], [-3.832, -3.832, -1.807], [-6.387, -3.832, -1.807], [-3.832, 0.0, -0.903], [-1.278, 0.0, -0.903], [-3.832, -2.555, -0.903], [-6.387, -2.555, -0.903], [-2.555, -2.555, 0.0], [-5.11, -2.555, 0.0], [0.0, 0.0, 0.0], [-2.555, 0.0, 0.0], [-2.555, -1.278, 0.903], [-5.11, -1.278, 0.903], [-2.555, -3.832, 0.903], [-5.11, -3.832, 0.903], [-6.387, -3.832, 1.807], [-3.832, -3.832, 1.807], [-3.832, -1.278, 1.807], [-1.278, -1.278, 1.807], [-6.387, -2.555, 2.71], [-3.832, -2.555, 2.71], [-3.832, 0.0, 2.71], [-1.278, 0.0, 2.71], [-2.557, -0.005, 3.602], [0.002, -0.004, 3.6], [-2.554, -2.55, 3.599], [-5.11, -2.549, 3.604], [-2.552, -3.832, 4.491], [-5.111, -3.833, 4.506], [-5.111, -1.279, 4.53], [-2.557, -1.276, 4.529], [-3.823, -3.832, 5.354], [-6.394, -3.832, 5.371], [-3.833, -1.277, 5.428], [-1.28, -1.276, 5.428], [-3.818, -2.578, 6.32], [-3.821, -5.084, 6.322], [-1.286, -2.551, 6.334], [-3.843, -0.003, 6.336], [-2.55, -2.796, 7.09], [-2.554, -4.876, 7.099], [-5.108, -2.81, 7.217], [-5.112, -4.857, 7.224], [-2.498, -3.832, 8.154], [-5.026, -2.023, 8.472], [-2.473, -0.523, 8.483], [-5.753, -3.826, 9.298], [-0.755, -0.509, 9.515], [-3.312, -2.038, 9.518], [-4.029, -3.83, 10.124], [-1.524, -2.19, 10.158], [-4.076, -0.365, 10.159], [-5.843, -3.832, 11.33], [-0.74, -0.434, 11.41], [-3.294, -2.122, 11.413], [-4.079, -3.834, 11.987], [-1.507, -2.144, 12.006], [-4.062, -0.414, 12.006], [-2.283, -3.836, 12.609], [-2.274, -0.432, 12.617], [-4.828, -2.132, 12.618], [-4.028, -3.84, 13.908], [-1.469, -2.138, 13.918], [-4.025, -0.432, 13.918], [-2.234, -0.434, 14.516], [-2.239, -3.84, 14.52], [-4.788, -2.136, 14.518], [-5.555, -3.843, 15.13], [-2.998, -2.139, 15.133], [-0.443, -0.436, 15.131], [-2.183, -0.437, 16.419], [-2.176, -3.846, 16.426], [-4.731, -2.138, 16.424], [-2.94, -2.145, 17.039], [-0.401, -0.436, 17.036], [-5.492, -3.838, 17.035], [-3.71, -0.444, 17.591], [-3.705, -3.847, 17.664], [-1.15, -2.139, 17.65], [-2.89, -2.152, 18.951], [-0.371, -0.435, 18.931], [-5.463, -3.848, 18.945]]}, "structure_relaxed_in_r2scan": {"lattice_angstrom": [[-5.11, 0.0, 0.0], [-2.555, -5.11, 0.0], [-1.757, -0.304, 31.658]], "species": ["Ti", "Ti", "Ti", "H", "H", "H", "H", "H", "H", "H", "Ti", "Ti", "Ti", "N", "N", "H", "H", "B", "B", "B", "B", "N", "N", "N", "N", "B", "B", "B", "B", "N", "N", "N", "N", "B", "B", "B", "B", "N", "N", "N", "N", "B", "B", "B", "B", "N", "N", "N", "N", "B", "B", "B", "B", "N", "N", "N", "N", "B", "B", "B", "B", "N", "N", "N", "N", "B", "B", "B", "B", "N", "N", "N", "N", "B", "B", "B", "B", "N", "N", "N", "N", "B", "B", "B", "B", "N", "N", "N", "Ti", "Ti", "Ti", "H", "H", "H", "H", "H", "H", "Ti", "Ti", "Ti", "H", "H", "H", "H", "H", "H", "Ti", "Ti", "Ti", "H", "H", "H", "H", "H", "H", "Ti", "Ti", "Ti", "H", "H", "H", "H", "H", "H"], "cartesian_positions_angstrom": [[-1.905, -0.096, -12.143], [-4.388, -1.824, -12.132], [-1.904, -3.5, -12.077], [-0.119, -0.139, -11.55], [-5.239, -3.475, -11.419], [-2.645, -1.768, -11.393], [-1.909, -0.003, -10.34], [-4.309, -1.914, -10.144], [-1.986, -3.5, -10.146], [-6.034, -1.898, -9.766], [-0.091, -0.167, -9.704], [-5.27, -3.586, -9.503], [-2.633, -1.473, -9.463], [-6.35, -5.105, -8.224], [-3.87, -5.1, -8.17], [-5.462, -2.498, -8.101], [-2.221, -2.643, -8.153], [-2.562, -5.105, -7.27], [-5.108, -5.107, -7.257], [-4.736, -2.565, -7.122], [-2.93, -2.552, -7.14], [-5.09, -1.256, -6.336], [-2.569, -3.849, -6.338], [-2.578, -1.266, -6.319], [-5.093, -3.849, -6.308], [-1.281, -1.291, -5.447], [-6.387, -3.817, -5.446], [-3.834, -1.242, -5.402], [-3.833, -3.877, -5.404], [-6.388, -2.556, -4.529], [-3.836, -2.56, -4.517], [-1.278, -0.013, -4.5], [-6.394, -5.098, -4.504], [-2.558, -5.108, -3.608], [-5.115, -5.109, -3.609], [-5.113, -2.557, -3.622], [-2.556, -2.557, -3.625], [-2.555, -3.832, -2.71], [-5.11, -3.832, -2.71], [-5.11, -1.278, -2.71], [-2.555, -1.278, -2.71], [-3.832, -1.278, -1.807], [-1.278, -1.278, -1.807], [-3.832, -3.832, -1.807], [-6.387, -3.832, -1.807], [-3.832, 0.0, -0.903], [-1.278, 0.0, -0.903], [-3.832, -2.555, -0.903], [-6.387, -2.555, -0.903], [-2.555, -2.555, 0.0], [-5.11, -2.555, 0.0], [0.0, 0.0, 0.0], [-2.555, 0.0, 0.0], [-2.555, -1.278, 0.903], [-5.11, -1.278, 0.903], [-2.555, -3.832, 0.903], [-5.11, -3.832, 0.903], [-6.387, -3.832, 1.807], [-3.832, -3.832, 1.807], [-3.832, -1.278, 1.807], [-1.278, -1.278, 1.807], [-6.387, -2.555, 2.71], [-3.832, -2.555, 2.71], [-3.832, 0.0, 2.71], [-1.278, 0.0, 2.71], [-2.554, 0.0, 3.608], [-0.001, -0.003, 3.597], [-2.558, -2.552, 3.603], [-5.107, -2.55, 3.61], [-2.56, -3.835, 4.488], [-5.11, -3.829, 4.504], [-5.115, -1.274, 4.525], [-2.558, -1.277, 4.529], [-3.829, -3.831, 5.365], [-6.394, -3.83, 5.378], [-3.84, -1.276, 5.441], [-1.278, -1.279, 5.446], [-3.829, -2.589, 6.315], [-3.822, -5.072, 6.321], [-1.291, -2.561, 6.334], [-3.841, 0.005, 6.338], [-2.558, -2.774, 7.128], [-2.552, -4.887, 7.135], [-5.11, -2.796, 7.235], [-5.103, -4.86, 7.242], [-2.479, -3.829, 8.185], [-5.015, -2.005, 8.473], [-2.462, -0.543, 8.475], [-5.752, -3.828, 9.326], [-0.742, -0.487, 9.515], [-3.296, -2.062, 9.515], [-4.038, -3.832, 10.144], [-1.505, -2.157, 10.173], [-4.059, -0.397, 10.173], [-5.824, -3.838, 11.364], [-0.711, -0.426, 11.417], [-3.266, -2.139, 11.417], [-4.066, -3.84, 12.006], [-1.492, -2.148, 12.025], [-4.048, -0.419, 12.025], [-2.276, -3.841, 12.636], [-2.269, -0.434, 12.637], [-4.824, -2.136, 12.636], [-4.019, -3.841, 13.914], [-1.459, -2.134, 13.923], [-4.015, -0.436, 13.924], [-2.236, -0.433, 14.531], [-2.244, -3.842, 14.535], [-4.79, -2.143, 14.53], [-5.566, -3.842, 15.144], [-3.007, -2.138, 15.151], [-0.453, -0.438, 15.142], [-2.174, -0.428, 16.428], [-2.169, -3.832, 16.433], [-4.727, -2.127, 16.426], [-2.95, -2.134, 17.05], [-0.395, -0.422, 17.039], [-5.491, -3.828, 17.04], [-3.715, -0.424, 17.632], [-3.713, -3.836, 17.674], [-1.161, -2.125, 17.65], [-2.859, -2.115, 18.965], [-0.333, -0.401, 18.926], [-5.431, -3.824, 18.943]]}}], "notes_on_the_results": {"notes": ["in cells 1 and 2 one or more of the contact's atoms have at least four N neighbours, as in their nitride, which the mixed layer's thickness can miss; the barrier is that of this reacted interface", "the search could add or remove atoms at the chemical potentials given, as if from a reservoir, and the interface energy includes what that gained; had the two crystals been their only source, with pure elements left over, the same cells would give 3.76 J/m², or less if those elements reacted in turn", "the learned potential has this contact's own cell up to 6% from r²SCAN's, so its choice of cells, and the strain energy that the interface energy rests on, are less sure"]}, "run_times": ["structure search with the learned potential PET-MAD, 6 runs (124 to 265 atoms): 844 to 2,051 s each on 16 vCPUs (AMD EPYC, Intel Xeon).", "r²SCAN relaxation in our DFT code, 3 runs (124 to 245 atoms): 188 to 709 s each on 16 vCPUs (Intel Xeon).", "r²SCAN single point in our DFT code (192 atoms): 682 s on 16 vCPUs (Intel Xeon).", "r²SCAN single point in our DFT code, 2 runs (124 to 245 atoms): 157 to 196 s each on 16 vCPUs (Intel Xeon)."]}